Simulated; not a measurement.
{"formula": "Na2PbNp3S8", "space_group": "R3m", "property": "relaxed structure and formation energy", "method": {"name": "r²SCAN+rVV10", "program": "dft", "known_error": "On compounds of Pa to Cm in our tests, with or without rVV10, it missed over 50 measured formation enthalpies by 0.07 to 0.08 eV per atom and 147 volumes by 2.2% on average."}, "notes": ["A learned potential took the relaxation's first steps, and DFT finished it. No distortion of lower symmetry was looked for, except any that an order of spins or orbitals brings, so the crystal may be unstable against one.", "The values with spin–orbit coupling rest on a further run, with no atom moved and the spins started along c. All the others leave it out. With Pa to Cm we haven't tested the coupling's effect on the formation energy against measurement, and it can differ much between functionals and between programs.", "The hull is built from a list of measured and predicted phases of these elements, in the same method. Most of those were relaxed by a learned potential and then loosely by DFT, which in a few left the potential's cell as it was.", "In our tests the cohesive energies of Th to Cm missed by up to 1 eV per atom.", "Without spin–orbit coupling, which lowers free atoms of Tl, Pb, Bi and Po, the cohesive energy is too high.", "A label such as Na1 counts that element's sites, in the structure's order.", "The formation energy is relative to bcc Na, fcc Pb, α-Np and orthorhombic S₈.", "Our list of phases has no other structure of this formula, so none was compared.", "A partly filled 5f shell has several states in r²SCAN, and a calculation can end in one that is up to 0.1 eV per atom above the lowest, with another gap and another ranking of the magnetic orders.", "The moments on neptunium are the spins alone, without the orbital moment, which opposes the spin and is usually as large or larger. The real moments on neptunium, and their order, may be quite different, or they may vanish.", "Neptunium has no stable isotope, so this crystal is radioactive.", "With spin–orbit coupling a gap in r²SCAN+rVV10 is usually too narrow, so it needn't be nearer the real one than the gap without.", "r²SCAN+rVV10 can choose the wrong magnetic order, or give one to a crystal that really has none."], "structure": {"cell": {"a": 8.178, "c": 20.048}, "sites": [["Na", "3a", 0, 0, 0], ["Na", "3a", 0, 0, 0.3764], ["Pb", "3a", 0, 0, 0.6143], ["Np", "9b", 0.1689, 0.8311, 0.8293], ["S", "3a", 0, 0, 0.2356], ["S", "3a", 0, 0, 0.7599], ["S", "9b", 0.1533, 0.8467, 0.0928], ["S", "9b", 0.1838, 0.8162, 0.5697]], "relaxed_in": "r²SCAN+rVV10", "before_relaxation": {"source": "a calculated one from the Alexandria database", "space_group": "R3m", "cell": {"a": 8.143, "c": 20.527}, "sites": [["Na", "3a", 0, 0, 0], ["Na", "3a", 0, 0, 0.3754], ["Pb", "3a", 0, 0, 0.6182], ["Np", "9b", 0.1691, 0.8309, 0.8301], ["S", "3a", 0, 0, 0.234], ["S", "3a", 0, 0, 0.7639], ["S", "9b", 0.1522, 0.8478, 0.0952], ["S", "9b", 0.1822, 0.8178, 0.5679]]}}, "values": {"formation_energy_eV_per_atom": -1.526, "energy_above_hull_meV_per_atom": 100, "cohesive_energy_eV_per_atom": 4.72, "band_gap_eV": 0.93, "gap_is_direct": false, "least_direct_gap_eV": 0.94, "density_g_per_cm3": 5.24, "volume_Å3_per_atom": 27.65, "magnetic_order": "antiferromagnetic", "kind_of_order_is_decided_in_this_method": true, "net_moment_μB_per_formula_unit": 0.0, "formation_energy_with_spin_orbit_eV_per_atom": -1.503, "band_gap_with_spin_orbit_eV": 0.79, "dimensions_of_bonding": 3, "is_polar": true, "nearest_neighbours_Å": {"Np–S": 2.65, "Na–S": 2.74, "Pb–S": 2.75}, "neighbours": {"Na1": "6 S (3 at 2.86 and 3 at 2.88 Å) [NaS₆ octahedron, angles 79 to 99°]", "Na2": "4 S (3 at 2.74 and 1 at 2.82 Å) [NaS₄ tetrahedron]", "Pb": "4 S (3 at 2.75 and 1 at 2.92 Å) [PbS₄ tetrahedron]", "Np": "6 S at 2.65 to 2.77 Å [NpS₆ octahedron, angles 81 to 98°]", "S1": "3 Np at 2.75 Å and 1 Na at 2.82 Å", "S2": "3 Np at 2.77 Å and 1 Pb at 2.92 Å", "S3": "2 Np at 2.65 Å and 2 Na at 2.74 and 2.86 Å", "S4": "2 Np at 2.71 Å, 1 Pb at 2.75 Å and 1 Na at 2.88 Å"}, "lowest_mixture_of_other_formulas": [{"formula": "Na2NpS3", "space_group": "C2/m", "share_of_atoms": 0.429, "formation_energy_eV_per_atom": -1.717, "structure_is_by_analogy": true}, {"formula": "Np3S5", "space_group": "Pnma", "share_of_atoms": 0.286, "formation_energy_eV_per_atom": -2.07, "structure_is_from": "the Materials Project"}, {"formula": "NpS3", "space_group": "P2_1/m", "share_of_atoms": 0.143, "formation_energy_eV_per_atom": -1.421, "structure_is_by_analogy": true}, {"formula": "PbS", "space_group": "Fm-3m", "share_of_atoms": 0.143, "formation_energy_eV_per_atom": -0.671, "structure_is_from": "the Materials Project"}], "energy_above_that_mixture_meV_per_atom": 100}, "notes_on_the_results": {"notes": ["Through its 6 S, Na1 shares edges with 6 Np, and corners with 3 Na (Na–S–Na 118°) and 3 Pb. Through its 4 S, Na2 shares corners with 3 Na (Na–S–Na 118°) and 9 Np. Through its 4 S, Pb shares corners with 3 Na and 9 Np. Through its 6 S, Np shares edges with 2 Na and 4 Np, and corners with 3 Na and 3 Pb.", "Its gap is called direct or indirect in the zone of the magnetic cell, which is twice as large as the crystal's primitive cell and folds its bands. r²SCAN puts the filled 5f levels of neptunium too high and the empty ones too low, so the real gap may be much wider than r²SCAN's.", "Spin–orbit coupling changes the gap by at most a third, and on average narrows the direct gaps by under a third of the least one, so the bands are taken not to be inverted by it."]}, "run_times": {"relaxation_and_ground_state": ["The learned potential PET-OMat, first guess at the structure, which DFT may not use (14 atoms): 9 s on 4 vCPUs (Intel Xeon).", "r²SCAN+rVV10 single point, 3 runs (14 atoms): from 51 s (4×4×4 k-mesh, light settings) to 13 min (3×3×3 k-mesh, spin-polarised) on 4 vCPUs (Intel Xeon), summing to 16 min.", "r²SCAN+rVV10 single point, 13 runs (spin-polarised): from 50 s (28 atoms, 32 k-points, light settings) to 51 min (28 atoms, 64 k-points) on 16 vCPUs, summing to 2.4 h.", "r²SCAN+rVV10 relaxation, with its SCF unconverged, 2 runs (spin-polarised): 3.5 min (14 atoms, 4×4×4 k-mesh) and 7.5 min (28 atoms, 24 k-points) on 16 vCPUs (Intel Xeon).", "r²SCAN+rVV10 relaxation (14 atoms, 4×4×4 k-mesh, spin-polarised, 7 steps): 15 min on 16 vCPUs (Intel Xeon).", "r²SCAN+rVV10 relaxation (28 atoms, 24 k-points, spin-polarised, 6 steps): 15 min on 32 vCPUs (Intel Xeon).", "r²SCAN+rVV10 single point with band energies, 4 runs (28 atoms, spin-polarised): from 5.6 min (18 k-points, bands at 12 k-points) to 27 min (64 k-points, bands at 48 k-points) on 16 vCPUs (Intel Xeon), summing to 74 min.", "r²SCAN+rVV10+SOC single point with band energies, 2 runs (28 atoms, 18 k-points): 27 min (bands at 12 k-points) and 2.5 h (with a search for the band edges over many further k-points) on 16 vCPUs (Intel Xeon).", "Together these used 123 vCPU-hours."]}}